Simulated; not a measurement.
{"formula": "CaVP2O7", "space_group": "P-1", "property": "dielectric response", "method": {"name": "r²SCAN+U (U = 1 eV on V) finite displacements for the vibrations and the Born charges, by forces and Berry phases, and HSE06 perturbation theory for the electronic permittivity, at 0 K, in its magnetic order", "program": "dft", "known_error": "In our tests of this method on magnetic insulators in which HSE06 gave a value, most of them with a U, the electronic permittivity was typically 5% from the measured one (12 crystals, whose mean errors reached 10%), and the static one typically 7% (15, many measured at room temperature, whose mean errors reached 21%)."}, "notes": ["Perturbation theory here doesn't take r²SCAN with spin, so the electronic permittivity is HSE06's, on the same structure.", "The indices and the reflectance, at normal incidence, hold well below the gap and above the vibrations, and the polarisability is by Clausius and Mossotti's relation. A single permittivity is a mean over directions, and the single index and the reflectance follow from the mean electronic permittivity. The principal indices are listed lowest first, and the birefringence is their spread.", "Tensors have x along a and y in the plane of a and b, and a Born tensor is that of the atom at its site's listed position, with a row for each direction of the field. An element's sites are numbered in the structure's order.", "The listed frequencies are harmonic, at Γ and transverse, with each degenerate set given once. Stability away from Γ wasn't calculated.", "The remaining notes are on the crystal's structure and ground state.", "In our tests on oxides, the gap in r²SCAN with a U missed measured ones by 0.5 eV on average, and was about as often too wide as too narrow.", "r²SCAN+U can choose the wrong magnetic order, or give one to a crystal that really has none."], "caution": "The crystal's structure or ground state is in some doubt; see the notes after the results.", "structure": {"cell": {"a": 6.606, "b": 6.59, "c": 6.493, "alpha": 82.97, "beta": 87.29, "gamma": 66.02}, "sites": [["Ca", "2i", 0.1896, 0.2636, 0.3715], ["V", "2i", 0.2224, 0.8988, 0.8509], ["P", "2i", 0.2585, 0.7646, 0.3572], ["P", "2i", 0.3215, 0.3631, 0.8725], ["O", "2i", 0.1388, 0.9457, 0.178], ["O", "2i", 0.1403, 0.6182, 0.4351], ["O", "2i", 0.1468, 0.6003, 0.8733], ["O", "2i", 0.2571, 0.2079, 0.7636], ["O", "2i", 0.3051, 0.8839, 0.5248], ["O", "2i", 0.4239, 0.2578, 0.086], ["O", "2i", 0.4844, 0.6002, 0.2684]], "relaxed_in": "r²SCAN+U (U = 1 eV on V)", "starting_structure": "a calculated one from the Materials Project"}, "values": {"static_permittivity": 7.5, "electronic_permittivity": 2.85, "ionic_permittivity": 4.65, "refractive_index": 1.69, "principal_refractive_indices": [1.676, 1.688, 1.696], "birefringence": 0.02, "reflectance_below_the_gap": 0.065, "electronic_polarisability_Å3_per_formula_unit": 11.7, "static_permittivity_tensor": [[8.32, -0.39, 1.39], [-0.39, 6.72, -0.16], [1.39, -0.16, 7.45]], "electronic_permittivity_tensor": [[2.81, 0.01, 0], [0.01, 2.88, 0], [0, 0, 2.85]], "born_charges_e": [{"site": "Ca", "mean": 2.54, "tensor": [[2.51, 0.12, -0.05], [0.09, 2.56, 0], [-0.17, 0.06, 2.55]]}, {"site": "V", "mean": 2.13, "tensor": [[2.11, 0.05, -0.04], [0.07, 2.18, -0.02], [0.08, 0.01, 2.12]]}, {"site": "P1", "mean": 3.61, "tensor": [[3.53, -0.33, -0.05], [0.19, 3.5, -0.13], [-0.06, 0.12, 3.79]]}, {"site": "P2", "mean": 3.6, "tensor": [[3.54, 0.18, 0.03], [-0.31, 3.73, 0.26], [0.01, -0.16, 3.54]]}, {"site": "O1", "mean": -1.69, "tensor": [[-1.45, 0.42, -0.25], [0.31, -1.54, 0.33], [-0.23, 0.35, -2.06]]}, {"site": "O2", "mean": -1.7, "tensor": [[-1.93, -0.47, 0.32], [-0.5, -1.78, 0.15], [0.39, 0.14, -1.4]]}, {"site": "O3", "mean": -1.65, "tensor": [[-1.42, 0.17, -0.08], [0.13, -2.42, 0.08], [-0.09, 0.06, -1.13]]}, {"site": "O4", "mean": -1.66, "tensor": [[-1.6, -0.74, -0.36], [-0.6, -1.91, -0.25], [-0.2, -0.15, -1.45]]}, {"site": "O5", "mean": -1.69, "tensor": [[-1.25, -0.2, -0.23], [-0.27, -1.62, -0.34], [-0.26, -0.49, -2.21]]}, {"site": "O6", "mean": -1.67, "tensor": [[-1.63, 0.23, -0.17], [0.33, -1.26, 0.22], [-0.31, 0.37, -2.13]]}, {"site": "O7", "mean": -1.82, "tensor": [[-2.41, 0.57, 0.88], [0.55, -1.43, -0.29], [0.85, -0.32, -1.62]]}], "infrared_active_frequencies_cm-1": [117, 130, 171, 187, 207, 222, 224, 263, 266, 282, 297, 323, 366, 378, 415, 440, 492, 535, 538, 546, 561, 611, 734, 944, 1001, 1035, 1057, 1112, 1134, 1165], "permittivity_that_each_adds": [0.44, 1.14, 0.19, 0.04, 0.15, 0.11, 0.19, 0.21, 0.24, 0.14, 0.3, 0.25, 0.02, 0.03, 0.04, 0.02, 0.05, 0.12, 0.21, 0.07, 0.06, 0.01, 0.03, 0.11, 0.07, 0.07, 0.09, 0.07, 0.12, 0.03], "other_optical_frequencies_cm-1": [88, 116, 123, 140, 153, 172, 185, 202, 206, 221, 256, 274, 284, 300, 321, 360, 392, 402, 433, 484, 522, 541, 563, 585, 614, 751, 940, 1022, 1041, 1057, 1094, 1135, 1179], "highest_polar_longitudinal_frequency_cm-1": 1240}, "ground_state": {"method": "r²SCAN+U", "program": "dft", "energy_above_hull_meV_per_atom": 0, "magnetic_order": "antiferromagnetic"}, "notes_on_the_results": {"notes": ["Of the 4.65 that the ions add to the mean permittivity, 1.14 comes from the vibration at 130 cm⁻¹ (kinetic energy 71% Ca and 17% O) and 0.44 from that at 117 cm⁻¹ (39% O, 38% Ca and 13% V). The polar vibrations' mean frequency, weighted by what each adds and taken over inverse squares, is 186 cm⁻¹.", "The lowest optical vibration's kinetic energy is 61% Ca and 30% O, and the highest one's 59% O and 41% P.", "The structure's symmetry forbids piezoelectricity.", "For comparison, the crystal was relaxed again and calculated wholly in PBEsol, with a U of 2.4 eV on V. Its volume there is 0.2% smaller. Its gap on the k-mesh is then 2.97 eV. That gives a mean electronic permittivity of 3.15 and a static one of 8.01, with the lowest vibration at 90 cm⁻¹. That relaxation, and any run in PBEsol with phonons or Berry phases, count in this record's times, but not in its values.", "The remaining notes are on the crystal's structure and ground state.", "The crystal's relaxation moved far from the starting structure."]}, "run_times": {"this_property": ["r²SCAN+U finite-difference Γ-point phonons with their ground state (44 atoms, 18 k-points, spin-polarised): 21 min on 16 vCPUs (Intel Xeon).", "r²SCAN+U single point with Berry-phase polarisation, 67 runs (44 atoms, 32 k-points, spin-polarised): 25 s to 1.9 min each on 16 vCPUs, summing to 57 min.", "HSE06 single point (44 atoms, 9 k-points, spin-polarised): 45 s on 16 vCPUs (AMD EPYC).", "HSE06 DFPT permittivity and Born charges with their ground state (44 atoms, 9 k-points, further k-points of its own for the field's response, spin-polarised): 15 min on 32 vCPUs (Intel Xeon).", "PBEsol+U single point, 2 runs (44 atoms, spin-polarised): 10 s (18 k-points) and 27 s (90 k-points) on 16 vCPUs (AMD EPYC).", "PBEsol+U relaxation (44 atoms, 18 k-points, spin-polarised, 7 steps): 20 s on 16 vCPUs (AMD EPYC).", "PBEsol+U single point with band energies, 2 runs (44 atoms, 90 k-points, spin-polarised): 51 s (bands at 52 k-points) and 75 s (bands at 87 k-points) on 16 vCPUs (AMD EPYC).", "PBEsol+U DFPT Γ-point phonons, permittivity and Born charges with their ground state (44 atoms, 32 k-points, further k-points of its own for the field's response, spin-polarised): 11 min on 16 vCPUs (Intel Xeon).", "Together these used 33 vCPU-hours."]}}